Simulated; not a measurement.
{"formula": "C11H10O4", "space_group": "P-1", "property": "relaxed structure and formation energy", "method": {"name": "r²SCAN+rVV10", "program": "dft", "known_error": "On molecular and organic crystals with hydrogen in our tests, none with a Hubbard U, it put 14 formation energies 0.1 eV per atom below their measured enthalpies, and made volumes 5% too small, on average. Its competing phases and elements may have used any of our builds. Put on one zero, their energies agreed within 0.13 meV per atom in nine of ten, but about one magnetic run in fifty ended in another state."}, "notes": ["The hull is built from a list of measured and predicted phases of these elements, in the same method. Most of those were relaxed by a learned potential and then loosely by DFT, which in a few left the potential's cell as it was.", "The formation energy leaves out zero-point energy, which matters with so much hydrogen.", "The cohesive energy is relative to free atoms, and not to free molecules.", "An organic compound can lie far above the hull and still keep, since its bonds change only over high barriers.", "The groups are judged by their atoms' distances, and leave out bonds to metals.", "A label such as C1 counts that element's sites, in the structure's order.", "The formation energy is relative to graphite, H₂ molecules and O₂ molecules.", "Our list of phases has no other structure of this formula, so none was compared.", "In a crystal of molecules, the gap in r²SCAN+rVV10 was typically 35 to 45% narrower than by G₀W₀ in our tests."], "values": {"formation_energy_eV_per_atom": -0.293, "energy_above_hull_meV_per_atom": 245, "cohesive_energy_eV_per_atom": 5.07, "band_gap_eV": 2.76, "gap_is_direct": false, "least_direct_gap_eV": 2.83, "density_g_per_cm3": 1.47, "volume_Å3_per_atom": 9.33, "magnetic_order": "none", "covalent_groups_of_non_metals_per_formula_unit": {"C11H10O4": 1}, "dimensions_of_bonding": 0, "is_polar": false, "nearest_neighbours_Å": {"H–O": 0.99, "C–H": 1.08, "C–O": 1.21, "C–C": 1.34}, "neighbours": {"C1": "2 H at 1.08 and 1.09 Å (118° apart) and 1 C at 1.34 Å", "C2 and C6": "3 C at 1.34 to 1.49 Å", "C3 and C5": "1 O at 1.33 to 1.39 Å and 2 C at 1.38 to 1.41 Å", "C4": "1 H at 1.10 Å, 1 O at 1.23 Å and 1 C at 1.44 Å (O–C–C 123°)", "C7, C9 and C10": "1 H at 1.08 Å and 2 C at 1.38 to 1.40 Å (C–C–C 119 to 121°)", "C8": "2 O at 1.21 and 1.37 Å and 1 C at 1.48 Å", "C11": "3 H at 1.09 Å and 1 C at 1.49 Å", "H1, H2, H4, H5, H6, H7, H8, H9 and H10": "1 C at 1.08 to 1.10 Å", "H3": "1 O at 0.99 Å, facing 1 O at 1.72 Å (O–H···O 146°)", "O1": "1 H at 0.99 Å and 1 C at 1.33 Å", "O2 and O4": "1 C at 1.21 to 1.23 Å", "O3": "2 C at 1.37 and 1.39 Å (117° apart)"}, "lowest_mixture_of_other_formulas": [{"formula": "H2O", "space_group": "R-3", "share_of_atoms": 0.48, "formation_energy_eV_per_atom": -1.067, "structure_is_from": "the Materials Project"}, {"formula": "C", "share_of_atoms": 0.42}, {"formula": "CH4", "space_group": "I-43m", "share_of_atoms": 0.1, "formation_energy_eV_per_atom": -0.258, "structure_is_from": "the Materials Project"}], "energy_above_that_mixture_meV_per_atom": 245}, "structure": {"cell": {"a": 6.585, "b": 7.491, "c": 10.231, "alpha": 73.99, "beta": 84.14, "gamma": 74.09}, "sites": [["C", "2i", -0.0203, 0.2678, 0.456], ["C", "2i", 0.1772, 0.2676, 0.476], ["C", "2i", 0.2091, 0.1144, 0.9048], ["C", "2i", 0.2116, 0.1735, 0.1306], ["C", "2i", 0.2315, -0.0183, 0.8276], ["C", "2i", 0.2469, 0.0426, 0.0454], ["C", "2i", 0.2899, 0.7865, 0.8873], ["C", "2i", 0.2868, 0.1529, 0.6029], ["C", "2i", 0.3083, 0.844, 0.1043], ["C", "2i", 0.3299, 0.7164, 0.0262], ["C", "2i", 0.304, 0.3834, 0.3758], ["H", "2i", 0.0975, 0.643, 0.6373], ["H", "2i", 0.1087, 0.8173, 0.4694], ["H", "2i", 0.1216, 0.3697, 0.9175], ["H", "2i", 0.2434, 0.1077, 0.2395], ["H", "2i", 0.2108, 0.4701, 0.2875], ["H", "2i", 0.2984, 0.6886, 0.825], ["H", "2i", 0.3368, 0.7943, 0.2125], ["H", "2i", 0.3699, 0.5633, 0.0716], ["H", "2i", 0.3582, 0.4767, 0.4222], ["H", "2i", 0.4459, 0.2882, 0.343], ["O", "2i", 0.1474, 0.3017, 0.8443], ["O", "2i", 0.1458, 0.3493, 0.0876], ["O", "2i", 0.1676, 0.0491, 0.694], ["O", "2i", 0.4646, 0.1487, 0.6262]], "relaxed_in": "r²SCAN+rVV10", "before_relaxation": {"source": "a measured one from the Crystallography Open Database", "space_group": "P-1", "cell": {"a": 6.667, "b": 7.607, "c": 10.567, "alpha": 73.34, "beta": 86.35, "gamma": 75.58}, "sites": [["C", "2i", 0.0054, 0.2776, 0.4415], ["C", "2i", 0.202, 0.2813, 0.4695], ["C", "2i", 0.2029, 0.1313, 0.8985], ["C", "2i", 0.2108, 0.1696, 0.1236], ["C", "2i", 0.2267, 0.0099, 0.8182], ["C", "2i", 0.2403, 0.0506, 0.0344], ["C", "2i", 0.2855, 0.8158, 0.8708], ["C", "2i", 0.297, 0.1783, 0.6024], ["C", "2i", 0.3003, 0.8533, 0.0868], ["C", "2i", 0.3224, 0.7365, 0.0057], ["C", "2i", 0.3302, 0.3845, 0.3773], ["H", "2i", 0.048, 0.649, 0.644], ["H", "2i", 0.085, 0.768, 0.488], ["H", "2i", 0.121, 0.373, 0.909], ["H", "2i", 0.237, 0.104, 0.214], ["H", "2i", 0.269, 0.444, 0.293], ["H", "2i", 0.299, 0.734, 0.813], ["H", "2i", 0.323, 0.803, 0.179], ["H", "2i", 0.358, 0.6, 0.043], ["H", "2i", 0.381, 0.469, 0.404], ["H", "2i", 0.47, 0.311, 0.372], ["O", "2i", 0.1417, 0.3192, 0.842], ["O", "2i", 0.1501, 0.3429, 0.0876], ["O", "2i", 0.1668, 0.0868, 0.6852], ["O", "2i", 0.4677, 0.1731, 0.6351]]}}, "measured": ["Measured at 123 K: a = 6.667 Å, b = 7.607 Å, c = 10.567 Å, α = 73.34°, β = 86.35° and γ = 75.58° (Canali et al., Journal of the Chemical Society, Perkin Transactions 1, 2000; COD 7213321). The relaxed volume is 6.2% smaller. In the measured cell, the relaxed fractional coordinates put every atom but H within 0.28 Å of its measured place, and every H within 0.45 Å. A measured place of H is often rough, above all where it was found with X-rays, which hardly see H and put it too near the atom that it is bonded to."], "notes_on_the_results": {"notes": ["DFT reaches this structure both by itself and after a learned potential has taken the relaxation's first steps. No distortion of lower symmetry was looked for, except any that an order of spins or orbitals brings, so the crystal may be unstable against one.", "Its volume ends 6% smaller than in the measured structure from which it began. The calculation leaves out thermal and zero-point expansion.", "The strongest bonds, judged by their lengths, form separate C₁₁H₁₀O₄ groups, and the shortest contact between those is H–H at 2.29 Å. Between atoms other than H it is O–O at 2.84 Å.", "No moments survive from a start with parallel spins.", "The band gap is indirect, from the zone-boundary point k = (0, 0, 0.5) to the zone-boundary point k = (0.5, 0, 0). The least direct gap lies at a point near k = (0.19, 0.12, 0). Here k is in the reciprocal axes of the conventional cell."]}, "run_times": {"relaxation_and_ground_state": ["The learned potential PET-MAD, first guess at the structure, which DFT may not use (50 atoms): 26 s on 4 vCPUs (Intel Xeon).", "r²SCAN+rVV10 single point, 2 runs (50 atoms, spin-polarised): 11 s (24 k-points) and 12 s (18 k-points) on 16 vCPUs (Intel Xeon).", "r²SCAN+rVV10 relaxation, 4 runs (50 atoms): from 12 s (24 k-points, 2 steps) to 28 s (18 k-points, 16 steps) on 16 vCPUs (Intel Xeon), summing to 85 s.", "r²SCAN+rVV10 single point with band energies, 2 runs (50 atoms, 24 k-points): 24 s (bands at 118 k-points) and 29 s (bands at 44 k-points) on 16 vCPUs (Intel Xeon).", "Together these used 45 vCPU-minutes."]}}